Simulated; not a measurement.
{"formula": "Na2LiCuF6", "space_group": "P2_1/c", "property": "magnetic ground state among collinear orders", "method": {"name": "r²SCAN", "program": "dft", "known_error": "On insulators without a U in our tests, it told rightly whether a magnet has a net moment or is an antiferromagnet in 124 of 135, missed measured ordered moments by 0.4 μB on average, and gave an order to 9 of 22 that really have none. Its competing phases and elements may have used any of our builds. Put on one zero, their energies agreed within 0.13 meV per atom in nine of ten, but about one magnetic run in fifty ended in another state."}, "notes": ["The moments are spins alone, and a site's is that within a sphere whose radius is about 0.4 of its atom's shortest bond.", "A label such as F1 counts that element's sites, in the structure's order."], "caution": "Some of these results are doubtful; see the notes after them.", "structure": {"cell": {"a": 5.264, "b": 5.431, "c": 9.151, "beta": 124.93}, "sites": [["Na", "4e", 0.2345, 0.057, 0.7492], ["Li", "2a", 0, 0, 0], ["Cu", "2d", 0.5, 0, 0.5], ["F", "4e", 0.1644, 0.1955, 0.4541], ["F", "4e", 0.26, 0.7132, 0.451], ["F", "4e", 0.3491, 0.0271, 0.2575]], "relaxed_in": "r²SCAN", "starting_structure": "a calculated one from the Alexandria database"}, "values": {"magnetic_order": "antiferromagnetic", "kind_of_order_is_decided_in_this_method": true, "net_moment_μB_per_formula_unit": 0.0, "site_moments_μB": {"Cu": [1.22, -1.22], "F1": [0.12, -0.12], "F2": [0.13, -0.13], "F3": [0.12, -0.12]}, "list_of_orders": [{"order": "the ground state's order (spins opposed in none of the Cu–Cu pairs at 5.26 Å, half at 5.33 Å and all at 5.43 Å)", "energy_meV_per_magnetic_atom": -0.6}, {"order": "spins opposed in all of the Cu–Cu pairs at 5.26 Å, half at 5.33 Å and all at 5.43 Å", "energy_meV_per_magnetic_atom": -0.4}, {"order": "spins opposed in all of the Cu–Cu pairs at 5.26 Å, half at 5.33 Å and none at 5.43 Å", "energy_meV_per_magnetic_atom": -0.4}, {"order": "spins opposed in none of the Cu–Cu pairs at 5.26 Å, all at 5.33 Å and none at 5.43 Å", "energy_meV_per_magnetic_atom": -0.2}, {"order": "parallel spins", "energy_meV_per_magnetic_atom": 0}]}, "ground_state": {"method": "r²SCAN", "program": "dft", "energy_above_hull_meV_per_atom": 0}, "notes_on_the_results": {"notes": ["By their coarse meshes of k-points, the list's energies can be several meV off.", "The lowest orders that were compared lie within 1 meV per magnetic atom of each other, so in this method the crystal would order only below about 10 K, if at all, unless other pairs of spins couple more strongly.", "Spins are parallel out to 5.26 Å, and opposed in half of the Cu–Cu pairs at 5.33 Å and in all at 5.43 Å. The spins form (010) layers 2.7 Å apart, two up and two down.", "This is the lowest state found from nine collinear starts. The list's distances and energies, per Cu, are from rougher runs with fewer k-points, on the structure relaxed from parallel spins. With the full k-points, and relaxed only where that promised a gain, this state lies 0.6 meV per Cu below parallel spins. Relaxing this order promised next to no gain, so its structure is the one to which the parallel start relaxed. The list leaves out further states, from −0.2 up.", "Without a U, the gap in r²SCAN of a compound with moments on an open d shell can be several times too narrow."]}}